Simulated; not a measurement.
{"formula": "C13H9BF2N2O", "space_group": "Cc", "property": "relaxed structure and formation energy", "method": {"name": "r²SCAN+rVV10", "program": "dft", "known_error": "On molecular and organic crystals with hydrogen in our tests, none with a Hubbard U, it put 14 formation energies 0.1 eV per atom below their measured enthalpies, and made volumes 5% too small, on average. Its competing phases and elements may have used any of our builds. Put on one zero, their energies agreed within 0.13 meV per atom in nine of ten, but about one magnetic run in fifty ended in another state."}, "notes": ["The hull is built from a list of measured and predicted phases of these elements, in the same method. Most of those were relaxed by a learned potential and then loosely by DFT, which in a few left the potential's cell as it was.", "The formation energy leaves out zero-point energy, which matters with so much hydrogen.", "The cohesive energy is relative to free atoms, and not to free molecules.", "An organic compound can lie far above the hull and still keep, since its bonds change only over high barriers.", "The groups are judged by their atoms' distances, and leave out bonds to metals.", "A label such as C1 counts that element's sites, in the structure's order.", "The formation energy is relative to graphite, H₂ molecules, α-rhombohedral B, O₂ molecules, N₂ molecules and F₂ molecules.", "Our list of phases has no other structure of this formula, so none was compared."], "caution": "Some of these results are doubtful; see the notes after them.", "values": {"formation_energy_eV_per_atom": -0.335, "energy_above_hull_meV_per_atom": 270, "cohesive_energy_eV_per_atom": 5.4, "band_gap_eV": 1.85, "gap_is_direct": true, "least_direct_gap_eV": 1.85, "density_g_per_cm3": 1.58, "volume_Å3_per_atom": 9.67, "magnetic_order": "none", "covalent_groups_of_non_metals_per_formula_unit": {"C13H9BF2N2O": 1}, "dimensions_of_bonding": 0, "is_polar": true, "nearest_neighbours_Å": {"C–H": 1.08, "C–N": 1.34, "C–C": 1.35, "C–O": 1.35, "B–F": 1.39}, "neighbours": {"C1 and C11": "1 N at 1.39 Å and 2 C at 1.41 Å", "C2, C3, C6, C7 and C8": "1 H at 1.08 Å and 2 C at 1.35 to 1.44 Å (C–C–C 107°)", "C4 and C13": "1 H at 1.08 Å, 1 N at 1.34 Å and 1 C at 1.40 Å (N–C–C 110°)", "C5 and C10": "1 H at 1.08 Å, 1 C at 1.35 to 1.37 Å and 1 O at 1.35 to 1.37 Å (C–C–O 110 to 111°)", "C9 and C12": "3 C at 1.37 to 1.45 Å", "H1, H2, H3, H4, H5, H6, H7, H8 and H9": "1 C at 1.08 Å", "B": "2 F at 1.39 and 1.41 Å and 2 N at 1.54 Å", "O": "2 C at 1.35 and 1.37 Å (107° apart)", "N1 and N2": "2 C at 1.34 to 1.39 Å (108 to 109° apart) and 1 B at 1.54 Å", "F1 and F2": "1 B at 1.39 to 1.41 Å"}, "lowest_mixture_of_other_formulas": [{"formula": "C", "share_of_atoms": 0.446}, {"formula": "NH4F", "space_group": "P-43m", "share_of_atoms": 0.3, "formation_energy_eV_per_atom": -0.962, "structure_is_from": "our own calculations"}, {"formula": "NH4B3O5", "space_group": "C2/c", "share_of_atoms": 0.093, "formation_energy_eV_per_atom": -1.793, "structure_is_from": "the Materials Project"}, {"formula": "CH4", "space_group": "I-43m", "share_of_atoms": 0.089, "formation_energy_eV_per_atom": -0.258, "structure_is_from": "the Materials Project"}, {"formula": "BNH3F3", "space_group": "Pbca", "share_of_atoms": 0.057, "formation_energy_eV_per_atom": -1.88, "structure_is_from": "the Materials Project"}, {"formula": "BN", "space_group": "P6_3/mmc", "share_of_atoms": 0.014, "formation_energy_eV_per_atom": -1.409, "structure_is_from": "the Materials Project"}], "energy_above_that_mixture_meV_per_atom": 270}, "structure": {"cell": {"a": 16.479, "b": 9.824, "c": 7.192, "beta": 111.57}, "sites": [["C", "4a", 0, 0.0225, 0], ["C", "4a", 0.0378, 0.1027, 0.5855], ["C", "4a", 0.1215, 0.075, 0.7192], ["C", "4a", 0.1331, 0.0658, 0.2162], ["C", "4a", 0.2275, 0.3402, 0.6138], ["C", "4a", 0.2602, 0.4614, 0.6955], ["C", "4a", 0.3253, 0.2501, 0.1425], ["C", "4a", 0.3426, 0.1119, 0.138], ["C", "4a", 0.3536, 0.4492, 0.7667], ["C", "4a", 0.3695, 0.3183, 0.7217], ["C", "4a", 0.3974, 0.3089, 0.2959], ["C", "4a", 0.4174, 0.4455, 0.3563], ["C", "4a", 0.4245, 0.0884, 0.2868], ["H", "4a", 0.0063, 0.2008, 0.5565], ["H", "4a", 0.1676, 0.1471, 0.8132], ["H", "4a", 0.1624, 0.3018, 0.5404], ["H", "4a", 0.1891, 0.1271, 0.3004], ["H", "4a", 0.2223, 0.4523, 0.2078], ["H", "4a", 0.2687, 0.3041, 0.0449], ["H", "4a", 0.3022, 0.0356, 0.0391], ["H", "4a", 0.4283, 0.2637, 0.7369], ["H", "4a", 0.462, -0.0045, 0.3269], ["B", "4a", 0.047, 0.2777, 0.0486], ["O", "4a", 0.2941, 0.2518, 0.6281], ["N", "4a", 0.0609, 0.1239, 0.0856], ["N", "4a", 0.4571, 0.2057, 0.3809], ["F", "4a", 0.0479, 0.3421, 0.224], ["F", "4a", 0.1119, 0.3337, -0.0079]], "relaxed_in": "r²SCAN+rVV10", "before_relaxation": {"source": "a measured one from the Crystallography Open Database", "space_group": "Cc", "cell": {"a": 17.064, "b": 9.872, "c": 7.399, "beta": 113.72}, "sites": [["C", "4a", 0, 0.0195, 0], ["C", "4a", 0.0367, 0.1063, 0.5859], ["C", "4a", 0.1184, 0.0808, 0.721], ["C", "4a", 0.1314, 0.0586, 0.2212], ["C", "4a", 0.2304, 0.3464, 0.6136], ["C", "4a", 0.2639, 0.4642, 0.6964], ["C", "4a", 0.3316, 0.249, 0.1375], ["C", "4a", 0.3505, 0.1138, 0.1334], ["C", "4a", 0.3546, 0.4494, 0.7594], ["C", "4a", 0.3683, 0.3224, 0.7087], ["C", "4a", 0.4014, 0.3096, 0.2907], ["C", "4a", 0.4191, 0.4455, 0.3528], ["C", "4a", 0.4311, 0.0918, 0.2832], ["H", "4a", 0.0102, 0.1906, 0.556], ["H", "4a", 0.1577, 0.1446, 0.7981], ["H", "4a", 0.1721, 0.3277, 0.5595], ["H", "4a", 0.1814, 0.103, 0.3015], ["H", "4a", 0.2346, 0.4599, 0.2105], ["H", "4a", 0.2817, 0.2924, 0.0542], ["H", "4a", 0.3159, 0.0491, 0.0465], ["H", "4a", 0.4217, 0.2856, 0.7324], ["H", "4a", 0.4592, 0.0088, 0.3123], ["B", "4a", 0.0484, 0.2739, 0.056], ["O", "4a", 0.2916, 0.2564, 0.6173], ["N", "4a", 0.0613, 0.1202, 0.0886], ["N", "4a", 0.4621, 0.2082, 0.3795], ["F", "4a", 0.0449, 0.3332, 0.2245], ["F", "4a", 0.114, 0.3311, 0.0185]]}}, "measured": ["Measured at an unlisted temperature: a = 17.064 Å, b = 9.872 Å, c = 7.399 Å and β = 113.72° (Inorganic Chemistry, 2010; COD 4315729). The relaxed volume is 5.1% smaller. In the measured cell, the relaxed fractional coordinates put every atom but H within 0.20 Å of its measured place, and every H within 0.30 Å. A measured place of H is often rough, above all where it was found with X-rays, which hardly see H and put it too near the atom that it is bonded to."], "notes_on_the_results": {"notes": ["DFT reaches this structure both by itself and after a learned potential has taken the relaxation's first steps. No distortion of lower symmetry was looked for, except any that an order of spins or orbitals brings, so the crystal may be unstable against one.", "Its volume ends 5% smaller than in the measured structure from which it began. The calculation leaves out thermal and zero-point expansion.", "The strongest bonds, judged by their lengths, form separate C₁₃H₉BON₂F₂ groups, and the shortest contact between those is H–F at 2.24 Å. Between atoms other than H it is C–F at 3.09 Å.", "The NH₄F in the mixture lies 11 meV per atom below a measured form, which is in space group P6_3mc (COD 2107259).", "No moments survive from a start with parallel spins.", "The band gap is direct, at a point near k = (0, 0.57, 0). Here k is in the reciprocal axes of the conventional cell.", "In our tests on crystals of molecules, so narrow a gap in r²SCAN+rVV10 was typically 25 to 40% narrower than HSE06's, which may itself be too narrow."]}, "run_times": {"relaxation_and_ground_state": ["The learned potential PET-MAD, first guess at the structure, which DFT may not use (56 atoms): 51 s on 4 vCPUs (AMD EPYC).", "r²SCAN+rVV10 single point, 2 runs (56 atoms, 24 k-points, spin-polarised): 12 to 22 s each on 16 vCPUs (AMD EPYC).", "r²SCAN+rVV10 relaxation, 4 runs (56 atoms): from 14 s (24 k-points, 2 steps) to 47 s (24 k-points, 14 steps) on 16 vCPUs (AMD EPYC), summing to 1.8 min.", "r²SCAN+rVV10 single point with band energies, 2 runs (56 atoms, 24 k-points): 17 s (bands at 21 k-points) and 35 s (bands at 71 k-points) on 16 vCPUs (AMD EPYC).", "Together these used 55 vCPU-minutes."]}}